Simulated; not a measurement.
{"formula": "Ca3Si2P4", "space_group": "P2_1/c", "property": "electric field gradients and quadrupole couplings", "method": {"name": "r²SCAN", "program": "dft", "known_error": "In our tests on 74 crystals, 83 quadrupole couplings of various elements lay typically 10% from the measured ones, and within 25% four times in five, though small ones can be far off."}, "notes": ["The gradients are for atoms at rest. Vzz is the tensor's principal value of largest size. A coupling is the size of eQVzz/h, for the isotope's tabulated quadrupole moment Q (Stone, IAEA, INDC(NDS)-0833, 2021). A site's number counts its element's sites in the structure's order.", "The remaining notes are on the crystal's structure and ground state.", "The gap in r²SCAN is typically 20 to 30% too narrow, by our tests."], "values": {"sites": {"Ca1": {"Vzz_1e21_V_per_m2": 2.76, "asymmetry": 0.23, "Vzz_axis": "towards a neighbouring P", "isotope": "43Ca", "quadrupole_coupling_size_MHz": 2.72, "highest_NQR_line_MHz": 0.58}, "Ca2": {"Vzz_1e21_V_per_m2": -2.04, "asymmetry": 0.13, "Vzz_axis": "towards a neighbouring P", "isotope": "43Ca", "quadrupole_coupling_size_MHz": 2.02, "highest_NQR_line_MHz": 0.431}, "Ca3": {"Vzz_1e21_V_per_m2": -2.02, "asymmetry": 0.34, "Vzz_axis": "towards a neighbouring P", "isotope": "43Ca", "quadrupole_coupling_size_MHz": 1.99, "highest_NQR_line_MHz": 0.422}, "Si1": {"Vzz_1e21_V_per_m2": 2.51, "asymmetry": 0.63}, "Si2": {"Vzz_1e21_V_per_m2": -3.0, "asymmetry": 0.16}, "P1": {"Vzz_1e21_V_per_m2": 6.44, "asymmetry": 0.02}, "P2": {"Vzz_1e21_V_per_m2": -6.6, "asymmetry": 0.58}, "P3": {"Vzz_1e21_V_per_m2": 6.13, "asymmetry": 0.21}, "P4": {"Vzz_1e21_V_per_m2": -7.13, "asymmetry": 0.77}}}, "structure": {"cell": {"a": 7.092, "b": 17.241, "c": 6.931, "beta": 111.77}, "sites": [["Ca", "4e", 0.2168, 0.1837, 0.012], ["Ca", "4e", 0.256, 0.0623, 0.5117], ["Ca", "4e", 0.2613, 0.5581, 0.5046], ["Si", "4e", 0.212, 0.6282, 0.0287], ["Si", "4e", 0.316, 0.7416, 0.9145], ["P", "4e", 0.0102, 0.5615, 0.7563], ["P", "4e", 0.0453, 0.686, 0.2216], ["P", "4e", 0.4927, 0.5681, 0.2389], ["P", "4e", 0.4992, 0.6994, 0.7234]], "relaxed_in": "r²SCAN", "starting_structure": "a calculated one from the Materials Project"}, "ground_state": {"method": "r²SCAN", "program": "dft", "energy_above_hull_meV_per_atom": 0, "magnetic_order": "none"}, "run_times": {"this_property": ["r²SCAN single point with electric field gradients (36 atoms, 60 k-points): 15 s on 16 vCPUs (AMD EPYC)."]}}